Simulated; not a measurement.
{"formula": "Na3Mn3CrS8", "space_group": "R-3m", "property": "relaxed structure and formation energy", "method": {"name": "r²SCAN", "program": "dft", "known_error": "On magnetic metals in our tests, it missed measured formation enthalpies by 0.08 eV per atom and volumes by 2% on average. Its competing phases and elements may have used any of our builds. Put on one zero, their energies agreed within 0.13 meV per atom in nine of ten, but about one magnetic run in fifty ended in another state."}, "notes": ["A learned potential took the relaxation's first steps, and DFT finished it. No distortion of lower symmetry was looked for, except any that an order of spins or orbitals brings, so the crystal may be unstable against one.", "The hull is built from a list of measured and predicted phases of these elements, in the same method. Most of those were relaxed by a learned potential and then loosely by DFT, which in a few left the potential's cell as it was.", "In our tests the cohesive energies of 22 transition metals missed by 0.4 eV per atom on average, and a compound carries its elements' errors in proportion.", "The states at the Fermi level are averaged over about 0.1 eV.", "A label such as S1 counts that element's sites, in the structure's order.", "Our list of phases has no other structure of this formula, so none was compared.", "Without a U, r²SCAN can turn an insulating sulfide or selenide with moments into a metal, as r²SCAN did GaV₄S₈ in our tests, though most such metals had no gap in HSE06 either.", "r²SCAN can give a metal moments that are too large, or that the real one lacks, and can choose the wrong order."], "values": {"formation_energy_eV_per_atom": -1.082, "energy_above_hull_meV_per_atom": 26, "cohesive_energy_eV_per_atom": 3.75, "band_gap_eV": 0.0, "states_at_fermi_level_per_eV_per_atom": 0.31, "unenhanced_sommerfeld_coefficient_mJ_per_K2_per_mol_of_atoms": 0.72, "density_g_per_cm3": 3.15, "volume_Å3_per_atom": 19.06, "magnetic_order": "ferromagnetic", "kind_of_order_is_decided_in_this_method": true, "net_moment_μB_per_formula_unit": 14.0, "dimensions_of_bonding": 3, "is_polar": false, "nearest_neighbours_Å": {"Mn–S": 2.41, "Cr–S": 2.42, "Na–S": 2.81}, "neighbours": {"Na": "6 S (2 at 2.81 and 4 at 2.87 Å) [NaS₆ octahedron, angles 76 to 104°]", "Mn": "6 S (4 at 2.41 and 2 at 2.46 Å) [MnS₆ octahedron, angles 86 to 94°]", "Cr": "6 S at 2.42 Å [CrS₆ octahedron, angles 86 to 94°]", "S1": "3 Mn at 2.46 Å and 3 Na at 2.81 Å", "S2": "2 Mn at 2.41 Å, 1 Cr at 2.42 Å and 2 Na at 2.87 Å"}, "shortest_distances_of_other_pairs_Å": {"Na–Na": 3.53, "Mn–Mn": 3.53, "Mn–Cr": 3.53, "Na–Mn": 3.89, "Na–Cr": 3.89}, "lowest_mixture_of_other_formulas": [{"formula": "NaMnS2", "space_group": "Pmn2_1", "share_of_atoms": 0.533, "formation_energy_eV_per_atom": -1.146, "structure_is_by_analogy": true}, {"formula": "Na3MnCr3S8", "space_group": "R-3m", "share_of_atoms": 0.333, "formation_energy_eV_per_atom": -1.18, "structure_is_from": "Alexandria"}, {"formula": "MnS2", "space_group": "P-3m1", "share_of_atoms": 0.133, "formation_energy_eV_per_atom": -0.782, "structure_is_by_analogy": true}], "energy_above_that_mixture_meV_per_atom": 26}, "structure": {"cell": {"a": 7.051, "c": 19.925}, "sites": [["Na", "9d", 0.5, 0, 0.5], ["Mn", "9e", 0.5, 0, 0], ["Cr", "3a", 0, 0, 0], ["S", "6c", 0, 0, 0.2637], ["S", "18h", 0.1671, 0.8329, 0.0652]], "relaxed_in": "r²SCAN", "before_relaxation": {"source": "a calculated one from the Alexandria database", "space_group": "R-3m", "cell": {"a": 7.042, "c": 20.117}, "sites": [["Na", "9d", 0.5, 0, 0.5], ["Mn", "9e", 0.5, 0, 0], ["Cr", "3a", 0, 0, 0], ["S", "6c", 0, 0, 0.2662], ["S", "18h", 0.1662, 0.8338, 0.0648]]}}, "notes_on_the_results": {"notes": ["Through its 6 S, Na shares edges with 4 Na, 4 Mn and 2 Cr, and corners with 6 Mn. Through its 6 S, Mn shares edges with 4 Na, 4 Mn and 2 Cr, and corners with 6 Na. Through its 6 S, Cr shares edges with 6 Na and 6 Mn.", "The formation energy is relative to bcc Na, antiferromagnetic δ-Mn (lower in r²SCAN than its usual form), antiferromagnetic bcc Cr and orthorhombic S₈."]}, "run_times": {"relaxation_and_ground_state": ["The learned potential PET-OMat, first guess at the structure, which DFT may not use (15 atoms): 6 s on 4 vCPUs (AMD EPYC).", "r²SCAN single point, 4 runs (15 atoms, spin-polarised): from 11 s (50 k-points) to 22 s (5×5×5 k-mesh, light settings) on 4 vCPUs (Intel Xeon), summing to 71 s.", "r²SCAN single point, 13 runs (spin-polarised): from 8 s (30 atoms, 64 k-points, light settings) to 1.7 min (60 atoms, 80 k-points) on 16 vCPUs, summing to 5.2 min.", "r²SCAN relaxation, 2 runs (spin-polarised): 23 s (15 atoms, 162 k-points, 6 steps) and 1.8 min (60 atoms, 36 k-points, 7 steps) on 16 vCPUs (Intel Xeon).", "r²SCAN single point with band energies, 2 runs (15 atoms, 400 k-points, spin-polarised): 15 s (bands at 3 k-points) and 27 s (bands at 94 k-points) on 16 vCPUs (Intel Xeon).", "Together these used 2.3 vCPU-hours."]}}